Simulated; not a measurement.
{"formula": "K2NiCl5", "space_group": "I4mm", "property": "relaxed structure and formation energy", "method": {"name": "r²SCAN+U+rVV10 (U = 2.4 eV on Ni)", "program": "dft", "known_error": "On oxides and halides with a U in our tests, it missed measured formation enthalpies by 0.03 eV per atom and volumes by 2% on average. Its competing phases and elements may have used any of our builds. Put on one zero, their energies agreed within 0.13 meV per atom in nine of ten, but about one magnetic run in fifty ended in another state."}, "notes": ["A learned potential took the relaxation's first steps, and DFT finished it. No distortion of lower symmetry was looked for, except any that an order of spins or orbitals brings, so the crystal may be unstable against one.", "The hull is built from a list of measured and predicted phases of these elements, in the same method. Most of those were relaxed by a learned potential and then loosely by DFT, which in a few left the potential's cell as it was.", "The energies of the metals with a U, and of O₂, F₂ and Cl₂, each have a shift that is fitted to measured formation enthalpies.", "A label such as Cl1 counts that element's sites, in the structure's order.", "The formation energy is relative to bcc K, Ni's fitted energy and Cl₂'s fitted energy.", "In our tests on five chlorides and bromides, the gap in r²SCAN with a U was up to 1.5 eV too narrow.", "r²SCAN+U+rVV10 can choose the wrong magnetic order, or give one to a crystal that really has none."], "caution": "Some of these results are doubtful; see the notes after them.", "structure": {"cell": {"a": 6.984, "c": 8.663}, "sites": [["K", "4b", 0, 0.5, 0], ["Ni", "2a", 0, 0, 0.2201], ["Cl", "2a", 0, 0, 0.9573], ["Cl", "8c", 0.2243, 0.2243, 0.254]], "relaxed_in": "r²SCAN+U+rVV10 (U = 2.4 eV on Ni)", "before_relaxation": {"source": "a calculated one from the Alexandria database", "space_group": "I4mm", "cell": {"a": 7.119, "c": 9.009}, "sites": [["K", "4b", 0, 0.5, 0], ["Ni", "2a", 0, 0, 0.226], ["Cl", "2a", 0, 0, 0.9713], ["Cl", "8c", 0.2192, 0.2192, 0.2551]]}}, "values": {"formation_energy_eV_per_atom": -1.449, "energy_above_hull_meV_per_atom": 88, "band_gap_eV": 0.52, "gap_is_direct": false, "least_direct_gap_eV": 0.63, "density_g_per_cm3": 2.47, "volume_Å3_per_atom": 26.41, "magnetic_order": "ferromagnetic", "kind_of_order_is_decided_in_this_method": true, "net_moment_μB_per_formula_unit": 1.0, "dimensions_of_bonding": 3, "is_polar": true, "nearest_neighbours_Å": {"Ni–Cl": 2.23, "K–Cl": 3.27}, "neighbours": {"K": "10 Cl (4 at 3.27, 4 at 3.32 and 2 at 3.51 Å)", "Ni": "5 Cl (4 at 2.23 and 1 at 2.28 Å) [NiCl₅ square pyramid]", "Cl1": "1 Ni at 2.28 Å and 4 K at 3.51 Å", "Cl2": "1 Ni at 2.23 Å and 4 K (2 at 3.27 and 2 at 3.32 Å)"}, "shortest_distances_of_other_pairs_Å": {"K–Ni": 3.98}, "lowest_mixture_of_other_formulas": [{"formula": "KNiCl3", "space_group": "Pnma", "share_of_atoms": 0.625, "formation_energy_eV_per_atom": -1.532, "structure_is_by_analogy": true}, {"formula": "KCl3", "space_group": "Pnma", "share_of_atoms": 0.25, "formation_energy_eV_per_atom": -1.197, "structure_is_from": "our own calculations"}, {"formula": "KCl", "space_group": "Fm-3m", "share_of_atoms": 0.125, "formation_energy_eV_per_atom": -2.232, "structure_is_from": "the Materials Project"}], "energy_above_that_mixture_meV_per_atom": 88}, "notes_on_the_results": {"notes": ["Another structure of this formula, one from Alexandria in space group P4/mmm, lies 10 meV per atom below the crystal. That structure has a formation energy of −1.459 eV per atom and 26.4 Å³ per atom, and is listed with 8 atoms in its primitive cell. On its own mesh of k-points, that structure's gap is 0.4 eV in r²SCAN+U+rVV10 (a full calculation may find another magnetic order, and a gap that differs by about 1 eV).", "The KNiCl₃ in the mixture lies 2 meV per atom below a measured form, which is in space group P6_3cm (COD 2106118).", "Occupations of the d shells' natural orbitals, out of 1 for each spin, with U = 2.4 eV on Ni: Ni, majority 1.00 × 3, 0.99, 0.78 and minority 1.00 × 3, 0.37, 0.23.", "The electrons with a U may settle in several states, and this is the lowest that a search found in this cell.", "The band gap is indirect, from the zone-boundary point k = (0.5, 0, 0.5) to the zone-boundary point k = (0.5, 0.5, 0.5). Both edges of the gap belong to the majority spin. The least direct gap within one spin lies at the zone-boundary point k = (0.5, 0.5, 0). Here k is in the reciprocal axes of the conventional cell."]}, "run_times": {"relaxation_and_ground_state": ["The learned potential PET-OMat, first guess at the structure, which DFT may not use (8 atoms): 10 s on 4 vCPUs (AMD EPYC).", "r²SCAN+U+rVV10 single point, 18 runs: from 11 s (8 atoms, 75 k-points, light settings) to 69 s (8 atoms, 6×6×6 k-mesh, spin-polarised) on 4 vCPUs (Intel Xeon), summing to 8.5 min.", "r²SCAN+U+rVV10 single point, 6 runs (spin-polarised): from 9 s (16 atoms, 32 k-points, light settings) to 3.2 min (32 atoms, 64 k-points) on 16 vCPUs (Intel Xeon), summing to 5.0 min.", "r²SCAN+U+rVV10 search for the lowest filling of the orbitals, 3 runs (8 atoms, 16 k-points, spin-polarised, light settings): 36 to 58 s each on 4 vCPUs (Intel Xeon), summing to 2.4 min.", "r²SCAN+U+rVV10 relaxation (8 atoms, 5×5×5 k-mesh, spin-polarised, 6 steps): 16 s on 16 vCPUs (Intel Xeon).", "r²SCAN+U+rVV10 single point with band energies, 2 runs (8 atoms, 256 k-points, spin-polarised): 15 s (bands at 12 k-points) and 18 s (bands at 59 k-points) on 16 vCPUs (Intel Xeon).", "Together these used 2.3 vCPU-hours."]}}